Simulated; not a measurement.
{"formula": "Ca5In2Sb6", "space_group": "Pbam", "property": "phonon spectrum", "method": {"name": "harmonic phonons by finite displacements in r²SCAN+rVV10", "program": "The DFT code for the forces and phonopy 4.13 for the interpolation, with our own scripts for the force constants and sums", "known_error": "In our tests of r²SCAN on insulators without moments, the highest optical frequency at Γ, without any longitudinal shift, was typically 1.3% from the measured one (91 crystals) and the entropy at 298 K 1.2% (62), with nine in ten within about 6 and 4%, but one soft polar mode was 30% too low."}, "notes": ["The force constants are from frozen waves at 8 distinct wavevectors, on a superlattice that is at least 9 Å across.", "The LO–TO splitting is from Born charges and ε∞ found by perturbation theory with r²SCAN.", "The optical frequencies at Γ are without the shift of the longitudinal modes.", "On a superlattice under 10 Å across the displacements may be off by 5% or more, since it has few of the long waves on which they rest.", "The sums over the modes are given whether or not the crystal survives to each temperature, and leave out anharmonicity and thermal expansion.", "An instability between the calculated wavevectors could be missed, as could a weak one to a uniform strain.", "The Debye temperature is that of a Debye spectrum with the same mean frequency, and can lie far from the usual one, which rests on the sound waves.", "The dispersion's lines are in the reciprocal axes of the conventional cell, and run from Γ up to the wave that doubles the primitive cell. A point with * is interpolated, which is least sure for the lowest branches, and can make a real mode imaginary. At ζ = 0 the longitudinal modes have their shift for that direction. On a superlattice under 10 Å across, a low mode with * can be off by half or more, as one was in our test of HfVGe.", "Wavevectors q are in the reciprocal axes of the conventional cell.", "The values leave out spin–orbit coupling."], "caution": "The crystal's structure or ground state is in some doubt; see the notes after the results.", "values": {"has_imaginary_modes": false, "highest_frequency_cm-1": 224, "optical_frequencies_at_gamma_cm-1": [34, 38, 43, 46, 46, 48, 49, 49, 56, 57, 58, 58, 59, 60, 64, 67, 68, 69, 70, 74, 75, 77, 81, 85, 93, 95, 96, 112, 112, 113, 114, 119, 121, 124, 129, 133, 133, 135, 136, 137, 138, 142, 142, 144, 147, 148, 150, 152, 153, 154, 155, 158, 160, 161, 163, 164, 165, 170, 170, 171, 171, 172, 174, 175, 178, 180, 182, 190, 191, 203, 204, 204, 215, 220, 222], "highest_longitudinal_frequency_at_gamma_cm-1": 223, "frequencies_at_zone_boundary_cm-1": {"q = (1/2, 0, 0)": [23, 23, 33, 33, 40, 40, 45, 45, 47, 47, 49, 49, 55, 55, 59, 59, 65, 65, 67, 67, 68, 68, 72, 72, 83, 83, 89, 89, 91, 91, 111, 111, 117, 117, 118, 118, 125, 125, 136, 136, 137, 137, 138, 138, 138, 138, 143, 143, 149, 149, 155, 155, 155, 155, 163, 163, 164, 164, 167, 167, 170, 170, 171, 171, 173, 173, 180, 180, 183, 183, 192, 192, 197, 197, 217, 217, 220, 220], "q = (0, 1/2, 0)": [24, 24, 28, 28, 39, 39, 43, 43, 46, 46, 54, 54, 55, 55, 56, 56, 61, 61, 69, 69, 70, 70, 74, 74, 78, 78, 90, 90, 99, 99, 112, 112, 115, 115, 117, 117, 125, 125, 133, 133, 135, 135, 141, 141, 144, 144, 146, 146, 150, 150, 154, 154, 157, 157, 160, 160, 163, 163, 167, 167, 170, 170, 171, 171, 172, 172, 175, 175, 181, 181, 193, 193, 200, 200, 212, 212, 222, 222], "q = (1/2, 1/2, 0)": [28, 28, 35, 35, 37, 37, 40, 40, 45, 45, 54, 54, 54, 54, 56, 56, 66, 66, 68, 68, 69, 69, 74, 74, 84, 84, 89, 89, 91, 91, 108, 108, 114, 114, 116, 116, 127, 127, 134, 134, 135, 135, 141, 141, 145, 145, 146, 146, 146, 146, 154, 154, 157, 157, 159, 159, 163, 163, 168, 168, 171, 171, 171, 171, 174, 174, 181, 181, 182, 182, 191, 191, 198, 198, 210, 210, 224, 224], "q = (1/2, 0, 1/2)": [34, 34, 49, 49, 54, 54, 56, 56, 60, 60, 63, 63, 67, 67, 72, 72, 72, 72, 77, 77, 90, 90, 93, 93, 96, 96, 103, 103, 108, 108, 115, 115, 116, 116, 117, 117, 129, 129, 129, 129, 136, 136, 142, 142, 144, 144, 146, 146, 149, 149, 151, 151, 152, 152, 161, 161, 161, 161, 161, 161, 167, 167, 167, 167, 174, 174, 180, 180, 183, 183, 185, 185, 187, 187, 195, 195, 214, 214], "q = (0, 0, 1/2)": [39, 43, 45, 47, 48, 55, 55, 56, 57, 59, 66, 66, 66, 67, 68, 69, 70, 74, 75, 84, 88, 91, 92, 93, 96, 100, 104, 110, 110, 110, 111, 112, 116, 116, 118, 120, 124, 124, 134, 135, 135, 136, 138, 138, 140, 140, 141, 146, 149, 151, 151, 153, 155, 156, 159, 159, 162, 162, 162, 163, 164, 168, 170, 171, 172, 174, 175, 177, 177, 182, 182, 189, 192, 192, 194, 198, 212, 215], "q = (0, 1/2, 1/2)": [39, 39, 49, 49, 52, 52, 56, 56, 59, 59, 63, 63, 64, 64, 68, 68, 73, 73, 78, 78, 88, 88, 94, 94, 96, 96, 108, 108, 110, 110, 112, 112, 115, 115, 125, 125, 128, 128, 128, 128, 137, 137, 139, 139, 141, 141, 145, 145, 146, 146, 151, 151, 156, 156, 156, 156, 162, 162, 163, 163, 167, 167, 171, 171, 173, 173, 178, 178, 183, 183, 185, 185, 188, 188, 197, 197, 214, 214], "q = (1/2, 1/2, 1/2)": [41, 41, 43, 43, 54, 54, 61, 61, 61, 61, 62, 62, 67, 67, 69, 69, 72, 72, 76, 76, 88, 88, 91, 91, 98, 98, 103, 103, 109, 109, 113, 113, 117, 117, 124, 124, 127, 127, 133, 133, 136, 136, 138, 138, 144, 144, 147, 147, 148, 148, 151, 151, 153, 153, 156, 156, 160, 160, 161, 161, 170, 170, 171, 171, 175, 175, 177, 177, 179, 179, 187, 187, 189, 189, 195, 195, 214, 214]}, "dispersion_cm-1": {"(ζ, 0, 0)": {"ζ = 0": [0, 0, 0, 34, 38, 43, 46, 46, 48, 49, 49, 56, 57, 58, 58, 59, 60, 64, 67, 68, 69, 70, 74, 75, 77, 81, 85, 93, 95, 96, 112, 112, 114, 115, 119, 121, 124, 129, 133, 134, 135, 136, 137, 138, 142, 143, 144, 147, 148, 150, 152, 154, 155, 155, 160, 161, 163, 164, 165, 170, 170, 171, 171, 171, 172, 174, 178, 180, 182, 187, 190, 191, 203, 204, 210, 215, 219, 223], "ζ = 1/4*": [12, 17, 26, 31, 38, 42, 46, 46, 46, 48, 48, 52, 55, 57, 58, 62, 63, 65, 65, 67, 68, 70, 73, 74, 79, 83, 87, 90, 94, 94, 111, 111, 115, 116, 118, 120, 123, 129, 134, 134, 136, 136, 137, 138, 141, 141, 145, 147, 148, 148, 150, 153, 158, 158, 160, 162, 164, 165, 165, 169, 170, 171, 171, 172, 172, 174, 179, 179, 182, 187, 188, 192, 199, 201, 213, 216, 219, 222], "ζ = 1/2": [23, 23, 33, 33, 40, 40, 45, 45, 47, 47, 49, 49, 55, 55, 59, 59, 65, 65, 67, 67, 68, 68, 72, 72, 83, 83, 89, 89, 91, 91, 111, 111, 117, 117, 118, 118, 125, 125, 136, 136, 137, 137, 138, 138, 138, 138, 143, 143, 149, 149, 155, 155, 155, 155, 163, 163, 164, 164, 167, 167, 170, 170, 171, 171, 173, 173, 180, 180, 183, 183, 192, 192, 197, 197, 217, 217, 220, 220]}, "(0, ζ, 0)": {"ζ = 0": [0, 0, 0, 34, 38, 43, 46, 46, 48, 49, 49, 56, 57, 58, 58, 59, 60, 64, 68, 68, 69, 70, 74, 75, 77, 81, 85, 93, 95, 96, 112, 112, 113, 114, 119, 124, 125, 129, 133, 133, 135, 136, 137, 138, 143, 144, 146, 147, 148, 150, 152, 153, 155, 158, 160, 161, 163, 164, 165, 166, 170, 170, 171, 171, 172, 174, 175, 178, 180, 182, 191, 197, 203, 204, 204, 217, 220, 222], "ζ = 1/4*": [12, 14, 22, 34, 36, 39, 42, 46, 46, 51, 52, 54, 56, 57, 58, 59, 62, 63, 64, 68, 69, 72, 74, 74, 78, 79, 86, 93, 97, 97, 110, 114, 114, 114, 120, 120, 121, 129, 132, 134, 136, 136, 137, 139, 144, 145, 145, 147, 148, 151, 153, 154, 155, 158, 159, 162, 162, 164, 164, 167, 170, 171, 171, 171, 172, 174, 175, 177, 180, 182, 191, 196, 201, 202, 207, 216, 220, 222], "ζ = 1/2": [24, 24, 28, 28, 39, 39, 43, 43, 46, 46, 54, 54, 55, 55, 56, 56, 61, 61, 69, 69, 70, 70, 74, 74, 78, 78, 90, 90, 99, 99, 112, 112, 115, 115, 117, 117, 125, 125, 133, 133, 135, 135, 141, 141, 144, 144, 146, 146, 150, 150, 154, 154, 157, 157, 160, 160, 163, 163, 167, 167, 170, 170, 171, 171, 172, 172, 175, 175, 181, 181, 193, 193, 200, 200, 212, 212, 222, 222]}, "(0, 0, ζ)": {"ζ = 0": [0, 0, 0, 34, 38, 43, 46, 46, 48, 49, 49, 56, 57, 58, 58, 59, 60, 64, 67, 68, 69, 70, 74, 75, 77, 81, 85, 93, 95, 96, 112, 112, 113, 114, 119, 121, 124, 129, 133, 133, 135, 136, 137, 138, 142, 143, 144, 147, 148, 150, 152, 153, 154, 155, 158, 160, 161, 163, 164, 170, 170, 171, 171, 172, 174, 175, 178, 180, 182, 190, 191, 195, 203, 204, 204, 215, 219, 222], "ζ = 1/4*": [36, 38, 42, 45, 46, 47, 52, 52, 57, 57, 58, 60, 63, 64, 64, 65, 68, 69, 73, 76, 76, 82, 83, 85, 89, 90, 94, 94, 99, 107, 112, 112, 114, 118, 119, 120, 123, 124, 129, 130, 131, 133, 138, 140, 145, 145, 148, 148, 149, 150, 151, 152, 156, 156, 157, 159, 163, 165, 165, 167, 169, 170, 170, 173, 173, 176, 176, 178, 178, 182, 186, 191, 194, 197, 198, 206, 214, 217], "ζ = 1/2": [39, 43, 45, 47, 48, 55, 55, 56, 57, 59, 66, 66, 66, 67, 68, 69, 70, 74, 75, 84, 88, 91, 92, 93, 96, 100, 104, 110, 110, 110, 111, 112, 116, 116, 118, 120, 124, 124, 134, 135, 135, 136, 138, 138, 140, 140, 141, 146, 149, 151, 151, 153, 155, 156, 159, 159, 162, 162, 162, 163, 164, 168, 170, 171, 172, 174, 175, 177, 177, 182, 182, 189, 192, 192, 194, 198, 212, 215]}}, "density_of_states": {"bin_width_cm-1": 20, "percent_of_modes": [0, 3, 12, 13, 8, 9, 10, 15, 17, 8, 4, 1]}, "mean_frequency_cm-1": 123, "mean_frequency_by_element_cm-1": {"Ca": 151, "In": 112, "Sb": 103}, "debye_temperature_of_the_mean_frequency_K": 236, "widest_gap_cm-1": 0, "zero_point_energy_meV_per_atom": 22.8, "vibrational_free_energy_meV_per_atom": {"50 K": 22, "100 K": 16, "200 K": -10, "298 K": -47, "600 K": -206, "1000 K": -476}, "vibrational_entropy_J_per_K_mol_atoms": {"50 K": 6.3, "100 K": 16.8, "200 K": 31.7, "298 K": 41.1, "600 K": 58.3, "1000 K": 70.9}, "isochoric_heat_capacity_J_per_K_mol_atoms": {"50 K": 10.8, "100 K": 19.0, "200 K": 23.2, "298 K": 24.1, "600 K": 24.7, "1000 K": 24.9}, "isochoric_specific_heat_at_298_K_J_per_g_K": 0.27, "mean_on_site_force_constant_N_per_m": {"Ca": 58, "In": 105, "Sb": 92}, "rms_displacement_along_one_axis_at_298_K_Å": {"Ca": 0.116, "In": 0.115, "Sb": 0.109}, "rms_displacement_along_one_axis_at_0_K_Å": {"Ca": 0.056, "In": 0.042, "Sb": 0.041}, "rms_displacement_by_axis_at_298_K_Å": {"Ca": {"a": 0.112, "b": 0.113, "c": 0.123}, "In": {"a": 0.118, "b": 0.116, "c": 0.109}, "Sb": {"a": 0.109, "b": 0.108, "c": 0.109}}}, "structure": {"cell": {"a": 12.085, "b": 14.233, "c": 4.564}, "sites": [["Ca", "2a", 0, 0, 0], ["Ca", "4g", 0.0904, 0.2478, 0], ["Ca", "4g", 0.1772, 0.5148, 0], ["In", "4h", 0.1634, 0.7135, 0.5], ["Sb", "4g", 0.1625, 0.8295, 0], ["Sb", "4h", 0.037, 0.4044, 0.5], ["Sb", "4h", 0.1504, 0.093, 0.5]], "relaxed_in": "r²SCAN+rVV10", "starting_structure": "a calculated one from the Materials Project"}, "ground_state": {"method": "r²SCAN+rVV10", "program": "dft", "energy_above_hull_meV_per_atom": 0, "magnetic_order": "none"}, "notes_on_the_results": {"notes": ["The zone's boundary is listed only where a wave doubles the cell. The softest mode there has 66% of its kinetic energy on Sb, 17% on Ca and 17% on In, and moves the atoms mostly along c. Sb moves furthest.", "The spectrum has no gap wider than 6 cm⁻¹.", "The remaining notes are on the crystal's structure and ground state.", "The ground state's band edges weren't searched for again with spin–orbit coupling, so its gap with that may be too wide.", "In r²SCAN+rVV10, a gap as narrow as this crystal's is often half the real one, or less."]}, "run_times": {"this_property": ["r²SCAN+rVV10 single point, 113 runs: from 33 s (26 atoms, 96 k-points) to 5.8 min (52 atoms, 48 k-points) on 16 vCPUs, summing to 3.9 h.", "r²SCAN DFPT permittivity and Born charges with their ground state (26 atoms, 60 k-points, 240-point k-mesh for the density and further k-points of its own for the field's response): 5.3 min on 16 vCPUs (AMD EPYC).", "phonopy, phonon spectrum and thermal properties from given force constants (26 atoms): 3 s on 4 vCPUs (AMD EPYC).", "phonopy, phonon density of states from given force constants (26 atoms): 2 s on 4 vCPUs (AMD EPYC).", "phonopy, phonon dispersion from given force constants (26 atoms): 2 s on 4 vCPUs (AMD EPYC).", "Together these used 64 vCPU-hours."]}}